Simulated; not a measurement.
{"formula": "HgZnSe2", "space_group": "I-42d", "property": "phonon spectrum", "method": {"name": "harmonic phonons by finite displacements in r²SCAN+rVV10", "program": "The DFT code for the forces and phonopy 4.13 for the interpolation, with our own scripts for the force constants and sums", "known_error": "In our tests of r²SCAN on insulators without moments, the highest optical frequency at Γ, without any longitudinal shift, was typically 1.3% from the measured one (91 crystals) and the entropy at 298 K 1.2% (62), with nine in ten within about 6 and 4%, but one soft polar mode was 30% too low."}, "notes": ["The force constants are from frozen waves at 4 distinct wavevectors, on a superlattice that is at least 11 Å across.", "The LO–TO splitting is from Born charges and ε∞ found by perturbation theory with r²SCAN.", "The optical frequencies at Γ are without the shift of the longitudinal modes.", "The sums over the modes are given whether or not the crystal survives to each temperature, and leave out anharmonicity and thermal expansion.", "An instability between the calculated wavevectors could be missed, as could a weak one to a uniform strain.", "The Debye temperature is that of a Debye spectrum with the same mean frequency, and can lie far from the usual one, which rests on the sound waves.", "The dispersion's lines are in the reciprocal axes of the conventional cell, and run from Γ up to the wave that doubles the primitive cell. A point with * is interpolated, which is least sure for the lowest branches, and can make a real mode imaginary. At ζ = 0 the longitudinal modes have their shift for that direction.", "Wavevectors q are in the reciprocal axes of the conventional cell.", "The values leave out spin–orbit coupling."], "caution": "The crystal's structure or ground state is in some doubt; see the notes after the results.", "structure": {"cell": {"a": 5.914, "c": 11.631}, "sites": [["Hg", "4a", 0, 0, 0], ["Zn", "4b", 0, 0, 0.5], ["Se", "8d", 0.2815, 0.25, 0.125]], "relaxed_in": "r²SCAN+rVV10", "starting_structure": "a calculated one from the Alexandria database"}, "values": {"has_imaginary_modes": false, "highest_frequency_cm-1": 237, "optical_frequencies_at_gamma_cm-1": [26, 26, 37, 39, 65, 65, 128, 128, 150, 154, 164, 164, 169, 173, 190, 193, 193, 211, 214, 214, 222], "highest_longitudinal_frequency_at_gamma_cm-1": 237, "frequencies_at_zone_boundary_cm-1": {"q = (0, 0, 1)": [20, 20, 31, 31, 35, 35, 60, 60, 100, 100, 138, 138, 161, 161, 170, 170, 184, 184, 197, 197, 212, 212, 226, 226], "q = (1/2, 1/2, 0)": [23, 23, 29, 29, 38, 38, 63, 63, 110, 110, 134, 134, 158, 158, 163, 163, 184, 184, 204, 204, 209, 209, 221, 221], "q = (1/2, 0, 1/2)": [25, 29, 31, 42, 43, 50, 62, 68, 94, 112, 130, 132, 151, 163, 170, 171, 178, 184, 204, 208, 214, 216, 218, 220]}, "dispersion_cm-1": {"(ζ, 0, 0)": {"ζ = 0": [0, 0, 0, 26, 27, 37, 39, 65, 68, 128, 133, 150, 154, 164, 169, 171, 173, 190, 193, 205, 211, 214, 222, 226], "ζ = 1/4*": [17, 22, 29, 32, 40, 44, 47, 66, 69, 124, 130, 145, 153, 165, 170, 171, 175, 183, 201, 207, 209, 215, 221, 224], "ζ = 1/2*": [21, 30, 33, 35, 45, 56, 57, 69, 90, 116, 125, 136, 149, 167, 168, 171, 177, 183, 204, 210, 211, 216, 218, 219], "ζ = 3/4*": [23, 28, 32, 34, 39, 46, 59, 66, 102, 104, 131, 137, 155, 163, 168, 172, 180, 185, 199, 206, 213, 215, 220, 222], "ζ = 1": [20, 20, 31, 31, 35, 35, 60, 60, 100, 100, 138, 138, 161, 161, 170, 170, 184, 184, 197, 197, 212, 212, 226, 226]}, "(ζ, ζ, 0)": {"ζ = 0": [0, 0, 0, 26, 27, 37, 39, 65, 68, 128, 133, 150, 154, 164, 169, 171, 173, 190, 193, 205, 211, 214, 222, 226], "ζ = 1/8*": [16, 18, 26, 29, 33, 39, 43, 66, 68, 126, 131, 147, 154, 164, 171, 172, 174, 185, 198, 205, 210, 215, 220, 226], "ζ = 1/4*": [24, 25, 29, 30, 40, 49, 55, 66, 75, 122, 129, 141, 154, 163, 170, 171, 176, 183, 202, 205, 208, 218, 218, 223], "ζ = 3/8*": [23, 23, 33, 33, 37, 44, 62, 63, 94, 117, 131, 137, 154, 162, 166, 167, 180, 185, 202, 204, 208, 216, 219, 220], "ζ = 1/2": [23, 23, 29, 29, 38, 38, 63, 63, 110, 110, 134, 134, 158, 158, 163, 163, 184, 184, 204, 204, 209, 209, 221, 221]}, "(0, 0, ζ)": {"ζ = 0": [0, 0, 0, 26, 26, 39, 44, 65, 65, 128, 128, 150, 164, 164, 169, 173, 176, 190, 193, 193, 211, 214, 214, 237], "ζ = 1/4*": [10, 10, 23, 27, 27, 38, 45, 64, 64, 130, 130, 146, 164, 164, 169, 172, 177, 190, 193, 193, 212, 214, 214, 236], "ζ = 1/2*": [18, 18, 30, 30, 33, 35, 57, 62, 62, 133, 133, 134, 163, 163, 169, 171, 179, 190, 195, 195, 213, 213, 216, 234], "ζ = 3/4*": [20, 20, 32, 33, 34, 34, 60, 60, 79, 118, 137, 137, 162, 162, 170, 171, 181, 188, 196, 196, 212, 212, 221, 230], "ζ = 1": [20, 20, 31, 31, 35, 35, 60, 60, 100, 100, 138, 138, 161, 161, 170, 170, 184, 184, 197, 197, 212, 212, 226, 226]}}, "density_of_states": {"bin_width_cm-1": 20, "percent_of_modes": [1, 19, 8, 7, 2, 4, 9, 5, 15, 6, 21, 3]}, "mean_frequency_cm-1": 129, "mean_frequency_by_element_cm-1": {"Hg": 60, "Zn": 145, "Se": 155}, "debye_temperature_of_the_mean_frequency_K": 247, "widest_gap_cm-1": 0, "zero_point_energy_meV_per_atom": 23.9, "vibrational_free_energy_meV_per_atom": {"50 K": 22, "100 K": 14, "200 K": -14, "298 K": -53, "600 K": -218, "1000 K": -496}, "vibrational_entropy_J_per_K_mol_atoms": {"50 K": 9.2, "100 K": 19.3, "200 K": 33.8, "298 K": 43.1, "600 K": 60.2, "1000 K": 72.9}, "isochoric_heat_capacity_J_per_K_mol_atoms": {"50 K": 10.8, "100 K": 18.2, "200 K": 22.8, "298 K": 23.9, "600 K": 24.7, "1000 K": 24.9}, "isochoric_specific_heat_at_298_K_J_per_g_K": 0.226, "mean_on_site_force_constant_N_per_m": {"Hg": 70, "Zn": 98, "Se": 127}, "rms_displacement_along_one_axis_at_298_K_Å": {"Hg": 0.174, "Zn": 0.129, "Se": 0.121}, "rms_displacement_along_one_axis_at_0_K_Å": {"Hg": 0.047, "Zn": 0.05, "Se": 0.044}, "rms_displacement_by_axis_at_298_K_Å": {"Hg": {"c": 0.183, "perpendicular to c": 0.17}, "Zn": {"c": 0.128, "perpendicular to c": 0.129}, "Se": {"c": 0.123, "perpendicular to c": 0.12}}}, "ground_state": {"method": "r²SCAN+rVV10", "program": "dft", "energy_above_hull_meV_per_atom": 17, "magnetic_order": "none"}, "notes_on_the_results": {"notes": ["The zone's boundary is listed only where a wave doubles the cell. The softest mode there has 83% of its kinetic energy on Hg and 17% on Se, and moves the atoms mostly perpendicular to c. Hg moves furthest.", "The spectrum has no gap wider than 6 cm⁻¹.", "The remaining notes are on the crystal's structure and ground state.", "Only estimates put some other structures of this formula higher, so one may still be lower. They rest partly on a stored DFT result in the DFT code's r²SCAN, shifted by a fit to the scale of the DFT code's r²SCAN+rVV10, and partly on a structure that a learned potential relaxed, and DFT didn't.", "In r²SCAN+rVV10, a gap as narrow as this crystal's is often half the real one, or less."]}, "run_times": {"this_property": ["r²SCAN+rVV10 single point (8 atoms, 256 k-points): 19 s on 4 vCPUs (AMD EPYC).", "r²SCAN+rVV10 single point, 31 runs: from 13 s (8 atoms, 256 k-points) to 43 s (16 atoms, 128 k-points) on 16 vCPUs (AMD EPYC), summing to 14 min.", "r²SCAN DFPT permittivity and Born charges with their ground state (8 atoms, 200 k-points, further k-points of its own for the field's response): 44 s on 16 vCPUs (AMD EPYC).", "phonopy, phonon spectrum and thermal properties from given force constants (8 atoms): 2 s on 4 vCPUs (Intel Xeon).", "phonopy, phonon density of states from given force constants (8 atoms): 1 s on 4 vCPUs (Intel Xeon).", "phonopy, phonon dispersion from given force constants (8 atoms): 1 s on 4 vCPUs (Intel Xeon).", "Together these used 3.9 vCPU-hours."]}}